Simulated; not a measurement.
{"formula": "Zn4Si2O7(OH)2·H2O", "space_group": "Imm2", "property": "orbital make-up of the electronic states", "method": {"name": "r²SCAN, with Löwdin's projections of the states", "program": "our DFT code", "known_error": "In our tests on 61 crystals, our DFT code and VASP agreed within 0.05 eV on a centre and 1 point on a share nine times in ten, but another choice of orbitals often changes a share by 10 to 60% of itself, and typically moves a centre by 0.1 eV, or by 0.3 for an early metal's d and 0.7 for a metal's p."}, "notes": ["Our DFT code projects the states on free atoms' orbitals, made orthogonal by Löwdin's method, and our own script averages over energy, so counts and shares are approximate.", "A shell's centre is the mean energy of the middle 80% of its filled states, over all its element's atoms, and its marks are the means around their 10% and 90% points. Its count includes its share of the bonds, so a formally empty shell has one too.", "What a shell has below the lowest energy that is counted, as in the 2s bands of N, O and F, is left out, so its count can be short.", "In our tests against measurement (in arXiv:1505.05245 and arXiv:2007.11150), r²SCAN put the d states of Zn and Cd 1.6 to 3.2 eV too high.", "Energies are from the valence-band top, and states are counted down to −12 eV, or −17 for Zn 3d. A shell may have gaps between its marks, so its centre is a mean and needn't be a level. Weight in a distant band can pull a mark far out, and the centre too.", "The shares of the highest filled and the lowest empty state are means over any states that are degenerate with them. Those within 0.3 eV can differ, since a flatter band nearby can outweigh that state.", "The remaining notes are on the crystal's structure and ground state.", "The gap in r²SCAN is typically 20 to 30% too narrow, by our tests."], "caution": "Some of these results are doubtful; see the notes after them.", "structure": {"cell": {"a": 8.423, "b": 10.719, "c": 5.089}, "sites": [["Zn", "8e", 0.2029, 0.1623, 0], ["H", "4c", 0.3778, 0, 0.1736], ["H", "4c", 0.411, 0, 0.6481], ["Si", "4d", 0, 0.1465, 0.507], ["O", "2a", 0, 0, 0.5937], ["O", "2b", 0, 0.5, 0.0269], ["O", "4c", 0.3042, 0, 0.0276], ["O", "4d", 0, 0.165, 0.191], ["O", "8e", 0.1599, 0.2061, 0.6343]], "relaxed_in": "r²SCAN", "starting_structure": "a measured one from the Crystallography Open Database"}, "values": {"filled_shells": {"Zn 3d": {"electrons_per_atom": 9.9, "centre_eV": -3.73, "lower_mark_eV": -5.1, "upper_mark_eV": -1.5}, "H 1s": {"electrons_per_atom": 0.3, "centre_eV": -6.04, "lower_mark_eV": -6.8, "upper_mark_eV": -3.4}, "Si 3p": {"electrons_per_atom": 0.9, "centre_eV": -4.32, "lower_mark_eV": -6.3, "upper_mark_eV": -1.7}, "O 2p": {"electrons_per_atom": 5.3, "centre_eV": -2.88, "lower_mark_eV": -6.0, "upper_mark_eV": -0.5}}, "shares_within_0.3_eV_of_the_valence_band_top_percent": {"O 2p": 80, "Zn 3d": 18, "the rest": 2}, "shares_within_0.3_eV_of_the_conduction_band_bottom_percent": {"H 1s": 11, "O 2p": 3, "the rest": 85}, "shares_of_the_highest_filled_state_percent": {"O 2p": 81, "Zn 3d": 18, "the rest": 1}, "shares_of_the_lowest_empty_state_percent": {"H 1s": 11, "O 2p": 1, "the rest": 88}}, "ground_state": {"method": "r²SCAN", "program": "our DFT code", "energy_above_hull_meV_per_atom": 14, "magnetic_order": "none"}, "notes_on_the_results": {"notes": ["The rest of the states lies in shells that aren't named, such as most elements' outer s, or in no orbital, as between the atoms. At the conduction-band bottom it is so large that the named shells are a poor description. Most metals' empty p shells aren't projected on, so their neighbours' counts and shares take in part of that weight."]}, "run_times": {"this_property": ["Our DFT code, r²SCAN single point with density of states (20 atoms, 6×6×6 k-mesh, 13×13×13 k-mesh for the density of states): 61 s on 16 vCPUs (AMD EPYC)."]}}